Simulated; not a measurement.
{"pair": "N–Sb", "atomic_numbers": [7, 51], "series": ["Short-range repulsion between N and another atom", "Short-range repulsion between Sb and another atom"], "about": "The energy of two neutral atoms as they're pushed together, over that of the separate atoms in the same method. It sets how an ion scatters and slows in plasma etching, sputtering and implantation. Each value is that of the lowest electronic state found with the nuclei at rest. A real collision can be too fast to stay in that state, and can eject electrons, and in a solid the neighbours change the last few eV.", "method": "All-electron calculations in PySCF, spin-unrestricted, with scalar relativity (spin-free X2C), Gaussian nuclei, density fitting and no spin–orbit coupling. The basis is Dyall's uncontracted all-electron triple-zeta one, to which we added even-tempered diffuse functions, and d and f functions in its gaps. It has no counterpoise correction. Of the functionals, r²SCAN is the main one, and only ωB97M-V has a term for dispersion.", "search": "At each distance r²SCAN searched the spins and the numbers of filled σ, π, δ and φ orbitals, in the like double-zeta basis, with real orbitals and the symmetry C2v. It moved one electron at a time, tried the neighbouring distances' configurations and orbitals, and tried opposite spins on the two atoms. The other methods ranked up to twelve of its configurations within 2 eV of its lowest, in that basis. Its own lowest few and each of theirs were then run in the triple-zeta basis, where each method gives its lowest. They all start from r²SCAN's orbitals, so they can miss a state that it puts higher or lacks, as where Hartree–Fock would part the two spins further, or slide into another of the same symmetry. No solution's stability was tested, so one may be a saddle point, and too high. For each free atom, up to eight within 2 eV were run in every method. A d-block atom was also run from every high-spin filling of its s and d orbitals, and of their hybrids. Under about 100 eV, Hartree–Fock then made a like search of its own for the pair, and gives the lower of its two results. MP2 and CCSD(T) weren't run on that search's states.", "correlated_methods": "CCSD(T) is unrestricted MP2 in the triple-zeta basis, plus the difference between CCSD(T) and MP2 in the double-zeta one, without its highest empty orbitals. For the pair it's the lowest over the configurations that are lowest in r²SCAN, ωB97M-V or MP2. A run with an amplitude over 0.6 has broken down, and isn't counted, for the pair or for an atom. CCSD(T) also needs the same Hartree–Fock determinant in both bases. So under 100 eV it isn't given where a jump in the difference between their MP2 correlation energies suggests otherwise, as at about 0.2% of points. MP2 and CCSD(T) correlate the outer 28 of the 58 electrons, and are given only at distances where a gap still lies between those and the rest. In MP2 tests of four heavy pairs that freeze shallow shells, that raised the repulsion by up to 4% at 20 to 110 eV, and by up to 16% at a few eV.", "formulas": "ZBL, Kr–C and Molière aren't calculations of this pair. They're the general screened Coulomb formulas that simulators of sputtering and implantation use, with the last two on Firsov's screening length, as in SDTrimSP's manual (Mutzke et al., report IPP 2019-02).", "numerical_checks": "A sample of 89 pairs was searched again, about twice as widely. Atoms with open d shells are the hardest to search, and there is one such atom in 39 of those pairs, and two in 14. Of the sample's 1845 distances, the second search was over 0.05 eV lower at 5 (at worst by 0.08 eV, for Mg–La at 2.2 Å, or 4% of its energy of 2.11 eV), and the first at 4 (at worst by 0.12 eV, for Br–Zr at 2 Å, or 7.1% of its energy of -1.67 eV). At 24 test geometries of 12 pairs, a much finer grid, exact integrals on the same density, and dropping fewer nearly dependent functions each moved r²SCAN's repulsion by at most 0.004 eV, and at most 0.7%.", "lab_check": "This sort of pair hasn't been checked against measurements, which we have only for pairs of noble gases. Pairs of noble gases missed our check against 26 curves of 14 pairs, which were fitted to the scattering of fast beams between 1954 and 1974, and mostly come from one review (Leonas, Sov. Phys. Usp. 15, 266 (1973)). At the middles of those curves, from 0.4 to 78 eV, r²SCAN's closest approach is off by a mean 5.4% (the mark was 5%, the signed mean is +3.7% and the worst 13%), CCSD(T)'s by 5.4% and the ZBL formula's by 9.7%. In its changes between pairs, of a mean 0.61 Å, r²SCAN is off by 21% (the mark was a third), with the right sign in 219 of the 222 over 0.1 Å.", "free_atoms_in_r²SCAN": {"N": {"spin": 3, "highest_filled_level_eV": -8.89}, "Sb": {"spin": 3, "highest_filled_level_eV": -5.83}}, "energies_eV": [{"distance_Å": 0.15, "r²SCAN": 11635.0, "LDA": 11621.4, "PBE0": 11632.6, "ωB97M-V": 11635.5, "Hartree–Fock": 11647.0, "MP2": 11640.0, "CCSD(T)": 11640.7, "ZBL": 11723.6, "Kr–C": 11435.5, "Molière": 10979.3}, {"distance_Å": 0.2, "r²SCAN": 6753.4, "LDA": 6741.2, "PBE0": 6752.1, "ωB97M-V": 6754.6, "Hartree–Fock": 6765.8, "MP2": 6759.7, "CCSD(T)": 6760.2, "ZBL": 6714.6, "Kr–C": 6566.0, "Molière": 6363.4}, {"distance_Å": 0.25, "r²SCAN": 4185.3, "LDA": 4174.9, "PBE0": 4184.3, "ωB97M-V": 4186.1, "Hartree–Fock": 4195.7, "MP2": 4189.3, "CCSD(T)": 4189.9, "ZBL": 4177.9, "Kr–C": 4113.6, "Molière": 4063.7}, {"distance_Å": 0.3, "r²SCAN": 2746.7, "LDA": 2737.5, "PBE0": 2746.0, "ωB97M-V": 2747.5, "Hartree–Fock": 2756.0, "MP2": 2749.7, "CCSD(T)": 2750.3, "ZBL": 2748.8, "Kr–C": 2726.6, "Molière": 2770.4}, {"distance_Å": 0.35, "r²SCAN": 1903.5, "LDA": 1895.0, "PBE0": 1902.9, "ωB97M-V": 1904.4, "Hartree–Fock": 1912.2, "MP2": 1906.1, "CCSD(T)": 1906.7, "ZBL": 1884.8, "Kr–C": 1880.7, "Molière": 1977.3}, {"distance_Å": 0.4, "r²SCAN": 1375.8, "LDA": 1368.0, "PBE0": 1375.2, "ωB97M-V": 1376.7, "Hartree–Fock": 1384.1, "MP2": 1378.4, "CCSD(T)": 1378.9, "ZBL": 1334.8, "Kr–C": 1336.8, "Molière": 1458.4}, {"distance_Å": 0.45, "r²SCAN": 1015.1, "LDA": 1008.0, "PBE0": 1014.3, "ωB97M-V": 1015.7, "Hartree–Fock": 1021.3, "MP2": 1017.0, "CCSD(T)": 1017.2, "ZBL": 970.2, "Kr–C": 973.3, "Molière": 1102.0}, {"distance_Å": 0.5, "r²SCAN": 753.4, "LDA": 747.1, "PBE0": 752.6, "ωB97M-V": 753.9, "Hartree–Fock": 759.2, "MP2": 754.9, "CCSD(T)": 755.2, "ZBL": 720.5, "Kr–C": 722.8, "Molière": 847.7}, {"distance_Å": 0.6, "r²SCAN": 425.4, "LDA": 420.2, "PBE0": 424.9, "ωB97M-V": 425.8, "Hartree–Fock": 431.0, "MP2": 426.3, "CCSD(T)": 426.9, "ZBL": 418.1, "Kr–C": 418.2, "Molière": 521.2}, {"distance_Å": 0.7, "r²SCAN": 250.9, "LDA": 246.6, "PBE0": 250.5, "ωB97M-V": 251.3, "Hartree–Fock": 256.4, "MP2": 251.8, "CCSD(T)": 252.3, "ZBL": 255.5, "Kr–C": 254.4, "Molière": 331.7}, {"distance_Å": 0.8, "r²SCAN": 154.6, "LDA": 151.1, "PBE0": 154.3, "ωB97M-V": 155.0, "Hartree–Fock": 159.4, "MP2": 155.3, "CCSD(T)": 155.8, "ZBL": 162.3, "Kr–C": 160.9, "Molière": 216.1}, {"distance_Å": 0.9, "r²SCAN": 98.61, "LDA": 95.53, "PBE0": 98.33, "ωB97M-V": 98.84, "Hartree–Fock": 103.0, "MP2": 99.12, "CCSD(T)": 99.52, "ZBL": 106.2, "Kr–C": 104.8, "Molière": 143.2}, {"distance_Å": 1.0, "r²SCAN": 63.25, "LDA": 60.22, "PBE0": 62.97, "ωB97M-V": 63.36, "Hartree–Fock": 67.86, "MP2": 62.94, "CCSD(T)": 63.81, "ZBL": 71.13, "Kr–C": 69.85, "Molière": 96.11}, {"distance_Å": 1.1, "r²SCAN": 38.56, "LDA": 35.51, "PBE0": 38.17, "ωB97M-V": 38.26, "Hartree–Fock": 43.33, "MP2": 37.78, "CCSD(T)": 38.61, "ZBL": 48.62, "Kr–C": 47.41, "Molière": 65.17}, {"distance_Å": 1.2, "r²SCAN": 21.84, "LDA": 19.14, "PBE0": 21.54, "ωB97M-V": 21.54, "Hartree–Fock": 26.36, "MP2": 21.09, "CCSD(T)": 21.83, "ZBL": 33.82, "Kr–C": 32.64, "Molière": 44.57}, {"distance_Å": 1.3, "r²SCAN": 11.04, "LDA": 8.616, "PBE0": 10.82, "ωB97M-V": 10.75, "Hartree–Fock": 15.4, "MP2": 10.34, "CCSD(T)": 11.0, "ZBL": 23.89, "Kr–C": 22.72, "Molière": 30.69}, {"distance_Å": 1.4, "r²SCAN": 4.311, "LDA": 2.093, "PBE0": 4.166, "ωB97M-V": 4.066, "Hartree–Fock": 8.621, "MP2": 3.636, "CCSD(T)": 4.252, "ZBL": 17.11, "Kr–C": 15.96, "Molière": 21.26}, {"distance_Å": 1.5, "r²SCAN": 0.309, "LDA": -1.767, "PBE0": 0.23, "ωB97M-V": 0.124, "Hartree–Fock": 4.594, "MP2": -0.381, "CCSD(T)": 0.228, "ZBL": 12.42, "Kr–C": 11.29, "Molière": 14.8}, {"distance_Å": 1.6, "r²SCAN": -1.906, "LDA": -3.888, "PBE0": -1.923, "ωB97M-V": -2.014, "Hartree–Fock": 2.202, "MP2": -2.657, "CCSD(T)": -2.018, "ZBL": 9.123, "Kr–C": 8.04, "Molière": 10.35}, {"distance_Å": 1.8, "r²SCAN": -3.298, "LDA": -5.195, "PBE0": -3.198, "ωB97M-V": -3.212, "Hartree–Fock": 0.134, "MP2": -4.341, "CCSD(T)": -3.518, "ZBL": 5.086, "Kr–C": 4.134, "Molière": 5.122}], "closest_approach": {"about": "The turning point of a head-on collision with that energy in the centre-of-mass frame, by interpolating each method's energies.", "values": [{"energy_eV": 1, "distance_Å": {"r²SCAN": 1.478, "LDA": 1.423, "PBE0": 1.475, "ωB97M-V": 1.472, "Hartree–Fock": 1.673, "MP2": 1.459, "CCSD(T)": 1.476, "ZBL": 2.432, "Kr–C": 2.241, "Molière": 2.277}, "formulas'_errors_in_%_of_r²SCAN's_distance": {"ZBL": 64.6, "Kr–C": 51.6, "Molière": 54.1}, "of_the_methods_but_Hartree–Fock": {"spread_in_%_of_r²SCAN's_distance": 3.7, "against_ZBL": "all stop the atoms closer together"}}, {"energy_eV": 3, "distance_Å": {"r²SCAN": 1.427, "LDA": 1.382, "PBE0": 1.424, "ωB97M-V": 1.422, "Hartree–Fock": 1.562, "MP2": 1.413, "CCSD(T)": 1.426, "ZBL": 1.993, "Kr–C": 1.898, "Molière": 1.954}, "formulas'_errors_in_%_of_r²SCAN's_distance": {"ZBL": 39.6, "Kr–C": 33.0, "Molière": 36.9}, "of_the_methods_but_Hartree–Fock": {"spread_in_%_of_r²SCAN's_distance": 3.1, "against_ZBL": "all stop the atoms closer together"}}, {"energy_eV": 10, "distance_Å": {"r²SCAN": 1.313, "LDA": 1.284, "PBE0": 1.31, "ωB97M-V": 1.309, "Hartree–Fock": 1.375, "MP2": 1.304, "CCSD(T)": 1.312, "ZBL": 1.57, "Kr–C": 1.536, "Molière": 1.61}, "formulas'_errors_in_%_of_r²SCAN's_distance": {"ZBL": 19.6, "Kr–C": 17.0, "Molière": 22.6}, "of_the_methods_but_Hartree–Fock": {"spread_in_%_of_r²SCAN's_distance": 2.2, "against_ZBL": "all stop the atoms closer together"}}, {"energy_eV": 30, "distance_Å": {"r²SCAN": 1.146, "LDA": 1.129, "PBE0": 1.144, "ωB97M-V": 1.144, "Hartree–Fock": 1.175, "MP2": 1.141, "CCSD(T)": 1.146, "ZBL": 1.234, "Kr–C": 1.223, "Molière": 1.306}, "formulas'_errors_in_%_of_r²SCAN's_distance": {"ZBL": 7.7, "Kr–C": 6.7, "Molière": 14.0}, "of_the_methods_but_Hartree–Fock": {"spread_in_%_of_r²SCAN's_distance": 1.5, "against_ZBL": "all stop the atoms closer together"}}, {"energy_eV": 100, "distance_Å": {"r²SCAN": 0.897, "LDA": 0.89, "PBE0": 0.896, "ωB97M-V": 0.897, "Hartree–Fock": 0.907, "MP2": 0.898, "CCSD(T)": 0.899, "ZBL": 0.915, "Kr–C": 0.911, "Molière": 0.99}, "formulas'_errors_in_%_of_r²SCAN's_distance": {"ZBL": 2.0, "Kr–C": 1.6, "Molière": 10.4}, "of_the_methods_but_Hartree–Fock": {"spread_in_%_of_r²SCAN's_distance": 1.0, "against_ZBL": "all stop the atoms closer together"}}, {"energy_eV": 300, "distance_Å": {"r²SCAN": 0.665, "LDA": 0.662, "PBE0": 0.665, "ωB97M-V": 0.665, "Hartree–Fock": 0.669, "MP2": 0.666, "CCSD(T)": 0.666, "ZBL": 0.666, "Kr–C": 0.666, "Molière": 0.723}, "formulas'_errors_in_%_of_r²SCAN's_distance": {"ZBL": 0.2, "Kr–C": 0.1, "Molière": 8.7}, "of_the_methods_but_Hartree–Fock": {"spread_in_%_of_r²SCAN's_distance": 0.6, "against_ZBL": "all stop the atoms closer together"}}, {"energy_eV": 1000, "distance_Å": {"r²SCAN": 0.4525, "LDA": 0.4513, "PBE0": 0.4524, "ωB97M-V": 0.4526, "Hartree–Fock": 0.4535, "MP2": 0.4528, "CCSD(T)": 0.4528, "ZBL": 0.4451, "Kr–C": 0.4456, "Molière": 0.4682}, "formulas'_errors_in_%_of_r²SCAN's_distance": {"ZBL": -1.6, "Kr–C": -1.5, "Molière": 3.5}, "of_the_methods_but_Hartree–Fock": {"spread_in_%_of_r²SCAN's_distance": 0.3, "against_ZBL": "all stop the atoms farther apart"}}, {"energy_eV": 3000, "distance_Å": {"r²SCAN": 0.2889, "LDA": 0.2885, "PBE0": 0.2889, "ωB97M-V": 0.289, "Hartree–Fock": 0.2893, "MP2": 0.2891, "CCSD(T)": 0.2891, "ZBL": 0.2891, "Kr–C": 0.2879, "Molière": 0.289}, "formulas'_errors_in_%_of_r²SCAN's_distance": {"ZBL": 0.1, "Kr–C": -0.4, "Molière": 0.0}, "of_the_methods_but_Hartree–Fock": {"spread_in_%_of_r²SCAN's_distance": 0.2, "against_ZBL": "all stop the atoms closer together"}}]}, "momentum_transfer_cross_section": {"about": "The classical scattering integral of 1 − cos θ over the impact area, at that energy in the centre-of-mass frame, by our own quadrature. A calculated curve counts only where it's positive, so the pair's attraction is left out. The nuclear stopping is the energy that the moving atom loses to one at rest, integrated over the impact area, and so is that area times half its loss in a head-on collision. It's for the elements' mean masses, and leaves out electronic stopping.", "values": [{"energy_eV": 100, "area_Å²": {"r²SCAN": 3.05, "LDA": 2.99, "PBE0": 3.04, "ωB97M-V": 3.05, "Hartree–Fock": 3.12, "MP2": 3.04, "CCSD(T)": 3.06, "ZBL": 3.18, "Kr–C": 3.15, "Molière": 3.68}, "formulas'_errors_in_%_of_r²SCAN's_area": {"ZBL": 4.3, "Kr–C": 3.5, "Molière": 21.0}, "nuclear_stopping": {"N on Sb": {"energy_in_the_laboratory_eV": 112, "eV_Å²": {"r²SCAN": 62.8, "ZBL": 65.5}}, "Sb on N": {"energy_in_the_laboratory_eV": 969, "eV_Å²": {"r²SCAN": 546.0, "ZBL": 570.0}}}}, {"energy_eV": 300, "area_Å²": {"r²SCAN": 1.74, "LDA": 1.73, "PBE0": 1.74, "ωB97M-V": 1.75, "Hartree–Fock": 1.76, "MP2": 1.75, "CCSD(T)": 1.75, "ZBL": 1.75, "Kr–C": 1.75, "Molière": 2.07}, "formulas'_errors_in_%_of_r²SCAN's_area": {"ZBL": 0.5, "Kr–C": 0.2, "Molière": 18.9}, "nuclear_stopping": {"N on Sb": {"energy_in_the_laboratory_eV": 335, "eV_Å²": {"r²SCAN": 108.0, "ZBL": 108.0}}, "Sb on N": {"energy_in_the_laboratory_eV": 2908, "eV_Å²": {"r²SCAN": 938.0, "ZBL": 942.0}}}}, {"energy_eV": 1000, "area_Å²": {"r²SCAN": 0.845, "LDA": 0.84, "PBE0": 0.845, "ωB97M-V": 0.846, "Hartree–Fock": 0.849, "MP2": 0.847, "CCSD(T)": 0.847, "ZBL": 0.821, "Kr–C": 0.823, "Molière": 0.943}, "formulas'_errors_in_%_of_r²SCAN's_area": {"ZBL": -2.8, "Kr–C": -2.6, "Molière": 11.6}, "nuclear_stopping": {"N on Sb": {"energy_in_the_laboratory_eV": 1115, "eV_Å²": {"r²SCAN": 174.0, "ZBL": 169.0}}, "Sb on N": {"energy_in_the_laboratory_eV": 9693, "eV_Å²": {"r²SCAN": 1520.0, "ZBL": 1470.0}}}}, {"energy_eV": 3000, "area_Å²": {"r²SCAN": 0.374, "LDA": 0.373, "PBE0": 0.374, "ωB97M-V": 0.375, "Hartree–Fock": 0.376, "MP2": 0.375, "CCSD(T)": 0.375, "ZBL": 0.368, "Kr–C": 0.368, "Molière": 0.389}, "formulas'_errors_in_%_of_r²SCAN's_area": {"ZBL": -1.6, "Kr–C": -1.8, "Molière": 3.9}, "nuclear_stopping": {"N on Sb": {"energy_in_the_laboratory_eV": 3345, "eV_Å²": {"r²SCAN": 232.0, "ZBL": 228.0}}, "Sb on N": {"energy_in_the_laboratory_eV": 29078, "eV_Å²": {"r²SCAN": 2010.0, "ZBL": 1980.0}}}}]}, "electronic_states": {"about": "In r²SCAN. The screening is the energy as a share of the bare nuclei's repulsion. The spin is the excess of electrons with one spin over those with the other, or 2S. Where S² is well over S(S + 1), the determinant mixes several spin states, and its spin needn't be the true ground state's. Other methods' spins are given where their lowest configuration's differs. A dipole is positive if the second atom's end is. The next configuration's energy is over the lowest's, and is given only where one that was run lies within 1 eV. It has to differ in its numbers of σ, π, δ or φ electrons, or of doubly filled orbitals.", "values": [{"distance_Å": 0.15, "screening": 0.339, "electrons": "24 σ, 26 π, 8 δ", "spin": 2, "S²": 2.0, "highest_filled_level_eV": -3.74, "dipole_D": -0.96, "starts_tried": 9}, {"distance_Å": 0.2, "screening": 0.263, "electrons": "24 σ, 26 π, 8 δ", "spin": 2, "S²": 2.01, "highest_filled_level_eV": -5.98, "dipole_D": -1.29, "starts_tried": 8}, {"distance_Å": 0.25, "screening": 0.204, "electrons": "24 σ, 26 π, 8 δ", "spin": 2, "S²": 2.01, "highest_filled_level_eV": -5.66, "dipole_D": -1.9, "starts_tried": 9}, {"distance_Å": 0.3, "screening": 0.16, "electrons": "24 σ, 26 π, 8 δ", "spin": 2, "S²": 2.01, "highest_filled_level_eV": -5.38, "dipole_D": -2.24, "starts_tried": 9}, {"distance_Å": 0.35, "screening": 0.13, "electrons": "24 σ, 26 π, 8 δ", "spin": 2, "S²": 2.01, "highest_filled_level_eV": -4.63, "dipole_D": -2.79, "starts_tried": 10}, {"distance_Å": 0.4, "screening": 0.107, "electrons": "24 σ, 26 π, 8 δ", "spin": 2, "S²": 2.01, "highest_filled_level_eV": -2.98, "dipole_D": -3.45, "starts_tried": 11}, {"distance_Å": 0.45, "screening": 0.0889, "electrons": "25 σ, 25 π, 8 δ", "spin": 2, "S²": 2.01, "highest_filled_level_eV": -3.49, "dipole_D": 2.48, "next_configuration_eV": 0.02, "starts_tried": 12}, {"distance_Å": 0.5, "screening": 0.0733, "electrons": "25 σ, 25 π, 8 δ", "spin": 2, "S²": 2.01, "highest_filled_level_eV": -3.37, "dipole_D": 2.36, "next_configuration_eV": 0.74, "starts_tried": 13}, {"distance_Å": 0.6, "screening": 0.0497, "electrons": "25 σ, 25 π, 8 δ", "spin": 2, "S²": 2.0, "highest_filled_level_eV": -2.83, "dipole_D": 2.27, "next_configuration_eV": 0.01, "starts_tried": 15}, {"distance_Å": 0.7, "screening": 0.0342, "electrons": "24 σ, 26 π, 8 δ", "spin": 2, "S²": 2.01, "highest_filled_level_eV": -2.46, "dipole_D": -1.73, "starts_tried": 14}, {"distance_Å": 0.8, "screening": 0.0241, "electrons": "24 σ, 26 π, 8 δ", "spin": 2, "S²": 2.01, "highest_filled_level_eV": -2.88, "dipole_D": -1.77, "starts_tried": 12}, {"distance_Å": 0.9, "screening": 0.0173, "electrons": "24 σ, 26 π, 8 δ", "spin": 2, "S²": 2.01, "highest_filled_level_eV": -3.13, "dipole_D": -1.55, "next_configuration_eV": 0.62, "starts_tried": 12}, {"distance_Å": 1.0, "screening": 0.0123, "electrons": "25 σ, 25 π, 8 δ", "spin": 2, "S²": 2.01, "highest_filled_level_eV": -3.02, "dipole_D": -1.14, "spin_in_other_methods": {"LDA": 0, "MP2": 0, "CCSD(T)": 0}, "next_configuration_eV": 0.38, "starts_tried": 12}, {"distance_Å": 1.1, "screening": 0.00825, "electrons": "26 σ, 24 π, 8 δ", "spin": 0, "S²": 0.0, "highest_filled_level_eV": -3.75, "dipole_D": 0.67, "next_configuration_eV": 0.9, "starts_tried": 8}, {"distance_Å": 1.2, "screening": 0.0051, "electrons": "26 σ, 24 π, 8 δ", "spin": 0, "S²": 0.0, "highest_filled_level_eV": -4.7, "dipole_D": 1.76, "starts_tried": 10}, {"distance_Å": 1.3, "screening": 0.00279, "electrons": "26 σ, 24 π, 8 δ", "spin": 0, "S²": 0.0, "highest_filled_level_eV": -5.44, "dipole_D": 2.44, "starts_tried": 10}, {"distance_Å": 1.4, "screening": 0.00117, "electrons": "26 σ, 24 π, 8 δ", "spin": 0, "S²": 0.0, "highest_filled_level_eV": -5.96, "dipole_D": 2.88, "starts_tried": 10}, {"distance_Å": 1.5, "screening": 9.01e-05, "electrons": "26 σ, 24 π, 8 δ", "spin": 0, "S²": 0.0, "highest_filled_level_eV": -6.34, "dipole_D": 3.17, "starts_tried": 10}, {"distance_Å": 1.6, "screening": -0.000593, "electrons": "26 σ, 24 π, 8 δ", "spin": 0, "S²": 0.0, "highest_filled_level_eV": -6.62, "dipole_D": 3.37, "starts_tried": 10}, {"distance_Å": 1.8, "screening": -0.00115, "electrons": "26 σ, 24 π, 8 δ", "spin": 0, "S²": 0.0, "highest_filled_level_eV": -6.98, "dipole_D": 3.61, "starts_tried": 16}]}, "convergence_with_the_basis": [{"distance_Å": 0.3, "r²SCAN_eV": {"double_zeta": 2761.0, "triple_zeta": 2746.7, "quadruple_zeta": 2745.3}, "triple_over_quadruple_in_%": 0.1}, {"distance_Å": 0.7, "r²SCAN_eV": {"double_zeta": 255.4, "triple_zeta": 250.9, "quadruple_zeta": 250.3}, "triple_over_quadruple_in_%": 0.2}, {"distance_Å": 1.1, "r²SCAN_eV": {"double_zeta": 39.24, "triple_zeta": 38.56, "quadruple_zeta": 38.47}, "triple_over_quadruple_in_%": 0.2}, {"distance_Å": 1.4, "r²SCAN_eV": {"double_zeta": 4.478, "triple_zeta": 4.311, "quadruple_zeta": 4.286}, "triple_over_quadruple_in_%": 0.6}], "against_VASP": {"about": "How close VASP's PAW files can come. These are other runs than those above: r²SCAN without spin and with Fermi smearing of 0.3 eV, for the pair and its atoms, so that both codes treat spin and occupations alike. The values are free energies. VASP had its PBE-made files, a cubic box of 11 Å and the stated cutoff. Its error is against PySCF with all electrons, and includes those of its frozen cores, its overlapping spheres, its cutoff and its box, and that of PySCF's basis. The box's reached 3.5% in tests with Cs, at 3 eV. VASP's error is given as a percentage only where the all-electron repulsion is over 3 eV. A null is a run that didn't converge or finish, as VASP's may not where its spheres overlap far.", "values": [{"distance_Å": 0.7, "all_electrons_eV": 247.2, "VASP_eV": {"N and Sb at 400 eV": 154.5, "N_h_GW and Sb_sv_GW at 900 eV": 265.2}, "error_in_%": {"N and Sb at 400 eV": -37.5, "N_h_GW and Sb_sv_GW at 900 eV": 7.3}}, {"distance_Å": 0.8, "all_electrons_eV": 151.0, "VASP_eV": {"N and Sb at 400 eV": 109.4, "N_h_GW and Sb_sv_GW at 900 eV": 160.8}, "error_in_%": {"N and Sb at 400 eV": -27.6, "N_h_GW and Sb_sv_GW at 900 eV": 6.5}}, {"distance_Å": 0.9, "all_electrons_eV": 94.9, "VASP_eV": {"N and Sb at 400 eV": 76.45, "N_h_GW and Sb_sv_GW at 900 eV": 99.59}, "error_in_%": {"N and Sb at 400 eV": -19.4, "N_h_GW and Sb_sv_GW at 900 eV": 4.9}}, {"distance_Å": 1.0, "all_electrons_eV": 59.27, "VASP_eV": {"N and Sb at 400 eV": 51.32, "N_h_GW and Sb_sv_GW at 900 eV": 60.96}, "error_in_%": {"N and Sb at 400 eV": -13.4, "N_h_GW and Sb_sv_GW at 900 eV": 2.9}}, {"distance_Å": 1.1, "all_electrons_eV": 34.66, "VASP_eV": {"N and Sb at 400 eV": 32.05, "N_h_GW and Sb_sv_GW at 900 eV": 35.14}, "error_in_%": {"N and Sb at 400 eV": -7.5, "N_h_GW and Sb_sv_GW at 900 eV": 1.4}}, {"distance_Å": 1.2, "all_electrons_eV": 18.01, "VASP_eV": {"N and Sb at 400 eV": 17.79, "N_h_GW and Sb_sv_GW at 900 eV": 18.1}, "error_in_%": {"N and Sb at 400 eV": -1.2, "N_h_GW and Sb_sv_GW at 900 eV": 0.5}}, {"distance_Å": 1.3, "all_electrons_eV": 7.213, "VASP_eV": {"N and Sb at 400 eV": 7.776, "N_h_GW and Sb_sv_GW at 900 eV": 7.217}, "error_in_%": {"N and Sb at 400 eV": 7.8, "N_h_GW and Sb_sv_GW at 900 eV": 0.1}}, {"distance_Å": 1.4, "all_electrons_eV": 0.487, "VASP_eV": {"N and Sb at 400 eV": 1.108, "N_h_GW and Sb_sv_GW at 900 eV": 0.476}}, {"distance_Å": 1.5, "all_electrons_eV": -3.514, "VASP_eV": {"N and Sb at 400 eV": -3.07, "N_h_GW and Sb_sv_GW at 900 eV": -3.524}}, {"distance_Å": 1.6, "all_electrons_eV": -5.729, "VASP_eV": {"N and Sb at 400 eV": -5.479, "N_h_GW and Sb_sv_GW at 900 eV": -5.737}}, {"distance_Å": 1.8, "all_electrons_eV": -7.125, "VASP_eV": {"N and Sb at 400 eV": -7.073, "N_h_GW and Sb_sv_GW at 900 eV": -7.131}}, {"distance_Å": 2.0, "all_electrons_eV": -6.629, "VASP_eV": {"N and Sb at 400 eV": -6.623, "N_h_GW and Sb_sv_GW at 900 eV": -6.633}}]}, "run_times": ["a free atom's levels in PySCF, in r²SCAN and then Hartree–Fock, to choose its frozen core, 2 runs (1 atoms): 2 to 17 s each on 16 vCPUs (AMD EPYC).", "all-electron runs of a free atom in PySCF: a search of its configurations in r²SCAN, and then LDA, PBE0, ωB97M-V, Hartree–Fock, MP2 and CCSD(T), 2 runs (1 atoms): 7 to 54 s each on 16 vCPUs (AMD EPYC).", "all-electron runs of the pair at each distance in PySCF: a search of its configurations in r²SCAN, and then LDA, PBE0, ωB97M-V, Hartree–Fock, MP2 and CCSD(T) (2 atoms): 1,012 s on 32 vCPUs (Intel Xeon).", "a search of the pair's configurations, in all-electron Hartree–Fock in PySCF (2 atoms): 220 s on 16 vCPUs (AMD EPYC).", "all-electron r²SCAN single points without spin in PySCF, of the pair and its atoms (2 atoms): 76 s on 16 vCPUs (AMD EPYC)."]}